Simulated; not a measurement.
{"series": "Dopants on 3.12% of the Si sites of 3C-SiC (1.5×10²¹ cm⁻³)", "what_changes": "the dopant", "about": "These values are gathered from the members' own records, and the series may have further members that aren't given here. A pair of members is compared in the methods that have both. The methods disagree on it if two put it in opposite orders, each by more than any stated margin, and it's otherwise too close to tell if one is within that margin. Signs are counted likewise. A percentage is null where the mean size is within the margin. Agreement between methods doesn't show that they're right.", "quantities": [{"quantity": "free electrons for each dopant, with holes negative", "methods_and_checks": ["Plane-wave PAW calculations in VASP 6.6.1 (our patched build) of ordered supercells with the undoped lattice, on r²SCAN's structures (with rVV10 in a layered host), with no spin–orbit coupling. Our own script unfolds their bands onto the host's."], "members": [{"member": "Be", "note": "It lowers its site's symmetry to the point group 3m. Another site or form lies close, and the other methods might prefer it. In HSE06, r²SCAN, TASK and LAK it has a moment. In HSE06, r²SCAN and TASK its carriers are neither clearly free nor clearly bound. In HSE06, r²SCAN and TASK a band edge isn't well defined.", "LAK": -1.0}, {"member": "B", "HSE06": -1.0, "r²SCAN": -1.0, "TASK": -1.0, "LAK": -1.0}, {"member": "N", "note": "It lowers its site's symmetry to the point group 3m. In HSE06, r²SCAN, TASK and LAK it has a moment. In HSE06, r²SCAN, TASK and LAK a band edge isn't well defined.", "HSE06": 0.0, "r²SCAN": 0.0, "TASK": 0.0, "LAK": 0.0}, {"member": "O", "note": "It lowers its site's symmetry to the point group mm2. In HSE06, r²SCAN, TASK and LAK it has a moment. In HSE06, r²SCAN, TASK and LAK other states lie between the host's edges, so the cell's own gap is narrower.", "HSE06": 0.0, "r²SCAN": 0.0, "TASK": 0.0, "LAK": 0.0}, {"member": "Mg", "note": "In HSE06, r²SCAN, TASK and LAK it has a moment. In r²SCAN, TASK and LAK its carriers are neither clearly free nor clearly bound. In HSE06, r²SCAN, TASK and LAK a band edge isn't well defined.", "HSE06": 0.0}, {"member": "Al", "HSE06": -1.0, "r²SCAN": -1.0, "TASK": -1.0, "LAK": -1.0}, {"member": "P", "HSE06": 1.0, "r²SCAN": 1.0, "TASK": 1.0, "LAK": 1.0}, {"member": "S", "note": "It lowers its site's symmetry to the point group 3m. In HSE06, r²SCAN, TASK and LAK a band edge isn't well defined.", "HSE06": 0.0, "r²SCAN": 0.0, "TASK": 0.0, "LAK": 0.0}, {"member": "Ti", "HSE06": 0.0, "r²SCAN": 0.0, "TASK": 0.0, "LAK": 0.0}, {"member": "V", "note": "It lowers its site's symmetry to the point group -42m. Another site or form lies close, and the other methods might prefer it. In HSE06, r²SCAN, TASK and LAK it has a moment. In HSE06, r²SCAN, TASK and LAK other states lie between the host's edges, so the cell's own gap is narrower.", "HSE06": 0.0, "r²SCAN": 0.0, "TASK": 0.0, "LAK": 0.0}, {"member": "Mn", "note": "In HSE06, r²SCAN, TASK and LAK it has a moment. In HSE06, r²SCAN, TASK and LAK a band edge isn't well defined.", "HSE06": 0.0, "r²SCAN": 0.0, "TASK": 0.0, "LAK": 0.0}, {"member": "Zn", "note": "In HSE06, r²SCAN, TASK and LAK it has a moment. In HSE06, r²SCAN, TASK and LAK its carriers are neither clearly free nor clearly bound. In HSE06, r²SCAN, TASK and LAK a band edge isn't well defined."}, {"member": "Ga", "HSE06": -1.0, "r²SCAN": -1.0, "TASK": -1.0, "LAK": -1.0}, {"member": "Ge", "HSE06": 0.0, "r²SCAN": 0.0, "TASK": 0.0, "LAK": 0.0}, {"member": "As", "HSE06": 1.0, "r²SCAN": 1.0, "TASK": 1.0, "LAK": 1.0}, {"member": "Se", "note": "Another site or form lies close, and the other methods might prefer it. In HSE06, r²SCAN, TASK and LAK its effect on the Fermi level is uncertain. In HSE06, r²SCAN, TASK and LAK it mixes so much with the band that its mass is rough.", "HSE06": 2.0, "r²SCAN": 2.0, "TASK": 2.0, "LAK": 2.0}, {"member": "Cd", "note": "In HSE06, r²SCAN, TASK and LAK it has a moment. In HSE06, r²SCAN, TASK and LAK a band edge isn't well defined.", "HSE06": 0.0, "r²SCAN": 0.0, "TASK": 0.0, "LAK": 0.0}, {"member": "In", "note": "In HSE06, r²SCAN, TASK and LAK it has a moment. In HSE06, r²SCAN, TASK and LAK its carriers are neither clearly free nor clearly bound. In HSE06, r²SCAN, TASK and LAK a band edge isn't well defined."}, {"member": "Sn", "HSE06": 0.0, "r²SCAN": 0.0, "TASK": 0.0, "LAK": 0.0}, {"member": "Sb", "HSE06": 1.0, "r²SCAN": 1.0, "TASK": 1.0, "LAK": 1.0}, {"member": "Te", "note": "Another site or form lies close, and the other methods might prefer it.", "HSE06": 2.0, "r²SCAN": 2.0, "TASK": 2.0, "LAK": 2.0}, {"member": "Tl", "note": "In HSE06, r²SCAN, TASK and LAK it has a moment. In HSE06, r²SCAN, TASK and LAK its carriers are neither clearly free nor clearly bound. In HSE06, r²SCAN, TASK and LAK a band edge isn't well defined."}, {"member": "Pb", "HSE06": 0.0, "r²SCAN": 0.0, "TASK": 0.0, "LAK": 0.0}, {"member": "Bi", "HSE06": 1.0, "r²SCAN": 1.0, "TASK": 1.0, "LAK": 1.0}], "agreement": {"margin": 0.15, "all methods": {"on_each_member's_sign": {"agree": 9, "disagree": 0, "too_close_to_tell": 10}, "on_each_pair's_order": {"agree": 116, "disagree": 0, "too_close_to_tell": 55}}, "HSE06 against LAK": {"on_each_member's_sign": {"agree": 9, "disagree": 0, "too_close_to_tell": 10}, "on_each_pair's_order": {"agree": 116, "disagree": 0, "too_close_to_tell": 55}, "mean_difference": 0.0, "mean_absolute_difference_as_percent_of_the_mean_size": 0.0, "mean_absolute_difference_in_changes_between_members_as_percent_of_their_mean_size": 0.0}, "r²SCAN against LAK": {"on_each_member's_sign": {"agree": 9, "disagree": 0, "too_close_to_tell": 10}, "on_each_pair's_order": {"agree": 116, "disagree": 0, "too_close_to_tell": 55}, "mean_difference": 0.0, "mean_absolute_difference_as_percent_of_the_mean_size": 0.0, "mean_absolute_difference_in_changes_between_members_as_percent_of_their_mean_size": 0.0}, "TASK against LAK": {"on_each_member's_sign": {"agree": 9, "disagree": 0, "too_close_to_tell": 10}, "on_each_pair's_order": {"agree": 116, "disagree": 0, "too_close_to_tell": 55}, "mean_difference": 0.0, "mean_absolute_difference_as_percent_of_the_mean_size": 0.0, "mean_absolute_difference_in_changes_between_members_as_percent_of_their_mean_size": 0.0}}}, {"quantity": "the gap between the cell's own filled and empty bands, at the undoped lattice, in eV", "methods_and_checks": ["Plane-wave PAW calculations in VASP 6.6.1 (our patched build) of ordered supercells with the undoped lattice, on r²SCAN's structures (with rVV10 in a layered host), with no spin–orbit coupling. Our own script unfolds their bands onto the host's. It's over the k-points that were run, and counts the dopant's own bands. It's negative where they overlap, and isn't given where the carriers are clearly free or a band is partly filled."], "members": [{"member": "Be", "note": "It lowers its site's symmetry to the point group 3m. Another site or form lies close, and the other methods might prefer it. In HSE06, r²SCAN, TASK and LAK it has a moment. In HSE06, r²SCAN and TASK its carriers are neither clearly free nor clearly bound. In HSE06, r²SCAN and TASK a band edge isn't well defined."}, {"member": "N", "note": "It lowers its site's symmetry to the point group 3m. In HSE06, r²SCAN, TASK and LAK it has a moment. In HSE06, r²SCAN, TASK and LAK a band edge isn't well defined.", "HSE06": 1.143, "r²SCAN": 0.572, "TASK": 0.633, "LAK": 0.795}, {"member": "O", "note": "It lowers its site's symmetry to the point group mm2. In HSE06, r²SCAN, TASK and LAK it has a moment. In HSE06, r²SCAN, TASK and LAK other states lie between the host's edges, so the cell's own gap is narrower.", "HSE06": 1.498, "r²SCAN": 0.718, "TASK": 0.857, "LAK": 0.988}, {"member": "Mg", "note": "In HSE06, r²SCAN, TASK and LAK it has a moment. In r²SCAN, TASK and LAK its carriers are neither clearly free nor clearly bound. In HSE06, r²SCAN, TASK and LAK a band edge isn't well defined.", "HSE06": -0.15, "r²SCAN": -0.147, "TASK": -0.156, "LAK": -0.138}, {"member": "S", "note": "It lowers its site's symmetry to the point group 3m. In HSE06, r²SCAN, TASK and LAK a band edge isn't well defined.", "HSE06": 0.766, "r²SCAN": 0.362, "TASK": 0.56, "LAK": 0.652}, {"member": "Ti", "HSE06": 2.325, "r²SCAN": 1.831, "TASK": 2.098, "LAK": 2.213}, {"member": "V", "note": "It lowers its site's symmetry to the point group -42m. Another site or form lies close, and the other methods might prefer it. In HSE06, r²SCAN, TASK and LAK it has a moment. In HSE06, r²SCAN, TASK and LAK other states lie between the host's edges, so the cell's own gap is narrower.", "HSE06": 1.757, "r²SCAN": 0.463, "TASK": 0.494, "LAK": 0.746}, {"member": "Mn", "note": "In HSE06, r²SCAN, TASK and LAK it has a moment. In HSE06, r²SCAN, TASK and LAK a band edge isn't well defined.", "HSE06": -0.132}, {"member": "Zn", "note": "In HSE06, r²SCAN, TASK and LAK it has a moment. In HSE06, r²SCAN, TASK and LAK its carriers are neither clearly free nor clearly bound. In HSE06, r²SCAN, TASK and LAK a band edge isn't well defined.", "HSE06": -0.228, "TASK": -0.241}, {"member": "Ge", "HSE06": 2.233, "r²SCAN": 1.731, "TASK": 2.002, "LAK": 2.142}, {"member": "Se", "note": "Another site or form lies close, and the other methods might prefer it. In HSE06, r²SCAN, TASK and LAK its effect on the Fermi level is uncertain. In HSE06, r²SCAN, TASK and LAK it mixes so much with the band that its mass is rough."}, {"member": "Cd", "note": "In HSE06, r²SCAN, TASK and LAK it has a moment. In HSE06, r²SCAN, TASK and LAK a band edge isn't well defined.", "HSE06": -0.209, "r²SCAN": -0.195, "TASK": -0.202}, {"member": "In", "note": "In HSE06, r²SCAN, TASK and LAK it has a moment. In HSE06, r²SCAN, TASK and LAK its carriers are neither clearly free nor clearly bound. In HSE06, r²SCAN, TASK and LAK a band edge isn't well defined."}, {"member": "Sn", "HSE06": 2.218, "r²SCAN": 1.718, "TASK": 1.988, "LAK": 2.109}, {"member": "Te", "note": "Another site or form lies close, and the other methods might prefer it."}, {"member": "Tl", "note": "In HSE06, r²SCAN, TASK and LAK it has a moment. In HSE06, r²SCAN, TASK and LAK its carriers are neither clearly free nor clearly bound. In HSE06, r²SCAN, TASK and LAK a band edge isn't well defined."}, {"member": "Pb", "HSE06": 2.226, "r²SCAN": 1.732, "TASK": 2.005, "LAK": 2.111}], "agreement": {"margin": 0.01, "all methods": {"on_each_member's_sign": {"agree": 11, "disagree": 0}, "on_each_pair's_order": {"agree": 50, "disagree": 3, "too_close_to_tell": 2}}, "TASK against HSE06": {"on_each_member's_sign": {"agree": 11, "disagree": 0}, "on_each_pair's_order": {"agree": 50, "disagree": 3, "too_close_to_tell": 2}, "mean_difference": -0.322, "mean_absolute_difference_as_percent_of_the_mean_size": 24.1, "mean_absolute_difference_in_changes_between_members_as_percent_of_their_mean_size": 31.5}, "r²SCAN against HSE06": {"on_each_member's_sign": {"agree": 10, "disagree": 0}, "on_each_pair's_order": {"agree": 41, "disagree": 2, "too_close_to_tell": 2}, "mean_difference": -0.502, "mean_absolute_difference_as_percent_of_the_mean_size": 34.8, "mean_absolute_difference_in_changes_between_members_as_percent_of_their_mean_size": 36.0}, "LAK against HSE06": {"on_each_member's_sign": {"agree": 9, "disagree": 0}, "on_each_pair's_order": {"agree": 32, "disagree": 2, "too_close_to_tell": 2}, "mean_difference": -0.266, "mean_absolute_difference_as_percent_of_the_mean_size": 16.9, "mean_absolute_difference_in_changes_between_members_as_percent_of_their_mean_size": 33.9}}}, {"quantity": "the change in the gap between the host's band edges, at the undoped lattice, in eV", "methods_and_checks": ["Plane-wave PAW calculations in VASP 6.6.1 (our patched build) of ordered supercells with the undoped lattice, on r²SCAN's structures (with rVV10 in a layered host), with no spin–orbit coupling. Our own script unfolds their bands onto the host's. None of these functionals has the carriers' dynamical screening, which narrows a real doped crystal's gap, and only the hybrid has part of their exchange. The gap's narrowing by carriers missed our check: for Si in β-Ga₂O₃ and Zn in GaAs, HSE06 gave only about 12% of that inferred from measurements, and the meta-GGAs about 5%. For 11 isovalent dopants in tetrahedral hosts and In₂O₃, HSE06's change of gap, with the lattice free, always had the measured sign, and a median error of 0.02 eV, or 18% (15 to 34% in the meta-GGAs). It missed our check on the differences between one host's dopants. The array's shape matters. For 147 dopants in two shapes of cell, scaled to one concentration, r²SCAN's change of gap differed by a median of 0.012 eV (28% of it), and for one in ten by over 0.04 eV, or more than its own size. The edges are the host's own, at Γ and at X, and each is the mean of any states that the dopant splits, at one k-point of the cell. Its own states, a split-off one or another valley may lie further into the gap."], "members": [{"member": "Be", "note": "It lowers its site's symmetry to the point group 3m. Another site or form lies close, and the other methods might prefer it. In HSE06, r²SCAN, TASK and LAK it has a moment. In HSE06, r²SCAN and TASK its carriers are neither clearly free nor clearly bound. In HSE06, r²SCAN and TASK a band edge isn't well defined.", "LAK": 0.033}, {"member": "B", "HSE06": -0.058, "r²SCAN": -0.017, "TASK": -0.022, "LAK": -0.021}, {"member": "N", "note": "It lowers its site's symmetry to the point group 3m. In HSE06, r²SCAN, TASK and LAK it has a moment. In HSE06, r²SCAN, TASK and LAK a band edge isn't well defined."}, {"member": "O", "note": "It lowers its site's symmetry to the point group mm2. In HSE06, r²SCAN, TASK and LAK it has a moment. In HSE06, r²SCAN, TASK and LAK other states lie between the host's edges, so the cell's own gap is narrower.", "HSE06": 0.214, "r²SCAN": 0.192, "TASK": 0.193, "LAK": 0.177}, {"member": "Mg", "note": "In HSE06, r²SCAN, TASK and LAK it has a moment. In r²SCAN, TASK and LAK its carriers are neither clearly free nor clearly bound. In HSE06, r²SCAN, TASK and LAK a band edge isn't well defined."}, {"member": "Al", "HSE06": -0.056, "r²SCAN": -0.014, "TASK": -0.01, "LAK": -0.021}, {"member": "P", "HSE06": -0.043, "r²SCAN": -0.008, "TASK": -0.039, "LAK": -0.044}, {"member": "S", "note": "It lowers its site's symmetry to the point group 3m. In HSE06, r²SCAN, TASK and LAK a band edge isn't well defined."}, {"member": "Ti", "HSE06": 0.102, "r²SCAN": 0.11, "TASK": 0.108, "LAK": 0.079}, {"member": "V", "note": "It lowers its site's symmetry to the point group -42m. Another site or form lies close, and the other methods might prefer it. In HSE06, r²SCAN, TASK and LAK it has a moment. In HSE06, r²SCAN, TASK and LAK other states lie between the host's edges, so the cell's own gap is narrower.", "HSE06": 0.105, "r²SCAN": 0.11, "TASK": 0.105, "LAK": 0.077}, {"member": "Mn", "note": "In HSE06, r²SCAN, TASK and LAK it has a moment. In HSE06, r²SCAN, TASK and LAK a band edge isn't well defined."}, {"member": "Zn", "note": "In HSE06, r²SCAN, TASK and LAK it has a moment. In HSE06, r²SCAN, TASK and LAK its carriers are neither clearly free nor clearly bound. In HSE06, r²SCAN, TASK and LAK a band edge isn't well defined."}, {"member": "Ga", "HSE06": -0.066, "r²SCAN": -0.025, "TASK": -0.022, "LAK": -0.041}, {"member": "Ge", "HSE06": 0.01, "r²SCAN": 0.011, "TASK": 0.012, "LAK": 0.008}, {"member": "As", "HSE06": -0.041, "r²SCAN": -0.005, "TASK": -0.033, "LAK": -0.039}, {"member": "Se", "note": "Another site or form lies close, and the other methods might prefer it. In HSE06, r²SCAN, TASK and LAK its effect on the Fermi level is uncertain. In HSE06, r²SCAN, TASK and LAK it mixes so much with the band that its mass is rough.", "HSE06": -0.113, "r²SCAN": -0.07, "TASK": -0.123, "LAK": -0.135}, {"member": "Cd", "note": "In HSE06, r²SCAN, TASK and LAK it has a moment. In HSE06, r²SCAN, TASK and LAK a band edge isn't well defined."}, {"member": "In", "note": "In HSE06, r²SCAN, TASK and LAK it has a moment. In HSE06, r²SCAN, TASK and LAK its carriers are neither clearly free nor clearly bound. In HSE06, r²SCAN, TASK and LAK a band edge isn't well defined."}, {"member": "Sn", "HSE06": -0.005, "r²SCAN": -0.003, "TASK": -0.002, "LAK": -0.025}, {"member": "Sb", "HSE06": -0.06, "r²SCAN": -0.02, "TASK": -0.05, "LAK": -0.067}, {"member": "Te", "note": "Another site or form lies close, and the other methods might prefer it.", "HSE06": -0.171, "r²SCAN": -0.101, "TASK": -0.16, "LAK": -0.182}, {"member": "Tl", "note": "In HSE06, r²SCAN, TASK and LAK it has a moment. In HSE06, r²SCAN, TASK and LAK its carriers are neither clearly free nor clearly bound. In HSE06, r²SCAN, TASK and LAK a band edge isn't well defined."}, {"member": "Pb", "HSE06": 0.002, "r²SCAN": 0.012, "TASK": 0.016, "LAK": -0.023}, {"member": "Bi", "HSE06": -0.023, "r²SCAN": 0.022, "TASK": -0.004, "LAK": -0.029}], "agreement": {"margin": 0.01, "all methods": {"on_each_member's_sign": {"agree": 8, "disagree": 2, "too_close_to_tell": 5}, "on_each_pair's_order": {"agree": 77, "disagree": 8, "too_close_to_tell": 20}}, "HSE06 against LAK": {"on_each_member's_sign": {"agree": 12, "disagree": 0, "too_close_to_tell": 3}, "on_each_pair's_order": {"agree": 80, "disagree": 4, "too_close_to_tell": 21}, "mean_difference": 0.00553, "mean_absolute_difference_as_percent_of_the_mean_size": 29.0, "mean_absolute_difference_in_changes_between_members_as_percent_of_their_mean_size": 28.0}, "r²SCAN against LAK": {"on_each_member's_sign": {"agree": 9, "disagree": 2, "too_close_to_tell": 4}, "on_each_pair's_order": {"agree": 78, "disagree": 2, "too_close_to_tell": 25}, "mean_difference": 0.032, "mean_absolute_difference_as_percent_of_the_mean_size": 49.6, "mean_absolute_difference_in_changes_between_members_as_percent_of_their_mean_size": 27.9}, "TASK against LAK": {"on_each_member's_sign": {"agree": 10, "disagree": 1, "too_close_to_tell": 4}, "on_each_pair's_order": {"agree": 88, "disagree": 0, "too_close_to_tell": 17}, "mean_difference": 0.017, "mean_absolute_difference_as_percent_of_the_mean_size": 26.5, "mean_absolute_difference_in_changes_between_members_as_percent_of_their_mean_size": 14.1}}}, {"quantity": "the change in the gap once the lattice is free, in eV", "methods_and_checks": ["Plane-wave PAW calculations in VASP 6.6.1 (our patched build) of ordered supercells with the undoped lattice, on r²SCAN's structures (with rVV10 in a layered host), with no spin–orbit coupling. Our own script unfolds their bands onto the host's. None of these functionals has the carriers' dynamical screening, which narrows a real doped crystal's gap, and only the hybrid has part of their exchange. The gap's narrowing by carriers missed our check: for Si in β-Ga₂O₃ and Zn in GaAs, HSE06 gave only about 12% of that inferred from measurements, and the meta-GGAs about 5%. For 11 isovalent dopants in tetrahedral hosts and In₂O₃, HSE06's change of gap, with the lattice free, always had the measured sign, and a median error of 0.02 eV, or 18% (15 to 34% in the meta-GGAs). It missed our check on the differences between one host's dopants. The array's shape matters. For 147 dopants in two shapes of cell, scaled to one concentration, r²SCAN's change of gap differed by a median of 0.012 eV (28% of it), and for one in ten by over 0.04 eV, or more than its own size. The edges are the host's own, at Γ and at X, and each is the mean of any states that the dopant splits, at one k-point of the cell. Its own states, a split-off one or another valley may lie further into the gap. To that is added the undoped host's change of gap, in r²SCAN, under the strain that would free the doped cell."], "members": [{"member": "Be", "note": "It lowers its site's symmetry to the point group 3m. Another site or form lies close, and the other methods might prefer it. In HSE06, r²SCAN, TASK and LAK it has a moment. In HSE06, r²SCAN and TASK its carriers are neither clearly free nor clearly bound. In HSE06, r²SCAN and TASK a band edge isn't well defined.", "LAK": 0.033}, {"member": "B", "HSE06": -0.064, "r²SCAN": -0.024, "TASK": -0.029, "LAK": -0.027}, {"member": "N", "note": "It lowers its site's symmetry to the point group 3m. In HSE06, r²SCAN, TASK and LAK it has a moment. In HSE06, r²SCAN, TASK and LAK a band edge isn't well defined."}, {"member": "O", "note": "It lowers its site's symmetry to the point group mm2. In HSE06, r²SCAN, TASK and LAK it has a moment. In HSE06, r²SCAN, TASK and LAK other states lie between the host's edges, so the cell's own gap is narrower.", "HSE06": 0.216, "r²SCAN": 0.193, "TASK": 0.194, "LAK": 0.178}, {"member": "Mg", "note": "In HSE06, r²SCAN, TASK and LAK it has a moment. In r²SCAN, TASK and LAK its carriers are neither clearly free nor clearly bound. In HSE06, r²SCAN, TASK and LAK a band edge isn't well defined."}, {"member": "Al", "HSE06": -0.053, "r²SCAN": -0.01, "TASK": -0.006, "LAK": -0.018}, {"member": "P", "HSE06": -0.045, "r²SCAN": -0.011, "TASK": -0.042, "LAK": -0.046}, {"member": "S", "note": "It lowers its site's symmetry to the point group 3m. In HSE06, r²SCAN, TASK and LAK a band edge isn't well defined."}, {"member": "Ti", "HSE06": 0.108, "r²SCAN": 0.116, "TASK": 0.113, "LAK": 0.085}, {"member": "V", "note": "It lowers its site's symmetry to the point group -42m. Another site or form lies close, and the other methods might prefer it. In HSE06, r²SCAN, TASK and LAK it has a moment. In HSE06, r²SCAN, TASK and LAK other states lie between the host's edges, so the cell's own gap is narrower.", "HSE06": 0.108, "r²SCAN": 0.114, "TASK": 0.109, "LAK": 0.081}, {"member": "Mn", "note": "In HSE06, r²SCAN, TASK and LAK it has a moment. In HSE06, r²SCAN, TASK and LAK a band edge isn't well defined."}, {"member": "Zn", "note": "In HSE06, r²SCAN, TASK and LAK it has a moment. In HSE06, r²SCAN, TASK and LAK its carriers are neither clearly free nor clearly bound. In HSE06, r²SCAN, TASK and LAK a band edge isn't well defined."}, {"member": "Ga", "HSE06": -0.062, "r²SCAN": -0.02, "TASK": -0.018, "LAK": -0.037}, {"member": "Ge", "HSE06": 0.013, "r²SCAN": 0.014, "TASK": 0.015, "LAK": 0.011}, {"member": "As", "HSE06": -0.039, "r²SCAN": -0.003, "TASK": -0.031, "LAK": -0.037}, {"member": "Se", "note": "Another site or form lies close, and the other methods might prefer it. In HSE06, r²SCAN, TASK and LAK its effect on the Fermi level is uncertain. In HSE06, r²SCAN, TASK and LAK it mixes so much with the band that its mass is rough.", "HSE06": -0.11, "r²SCAN": -0.067, "TASK": -0.12, "LAK": -0.132}, {"member": "Cd", "note": "In HSE06, r²SCAN, TASK and LAK it has a moment. In HSE06, r²SCAN, TASK and LAK a band edge isn't well defined."}, {"member": "In", "note": "In HSE06, r²SCAN, TASK and LAK it has a moment. In HSE06, r²SCAN, TASK and LAK its carriers are neither clearly free nor clearly bound. In HSE06, r²SCAN, TASK and LAK a band edge isn't well defined."}, {"member": "Sn", "HSE06": 0.004, "r²SCAN": 0.007, "TASK": 0.008, "LAK": -0.015}, {"member": "Sb", "HSE06": -0.052, "r²SCAN": -0.012, "TASK": -0.042, "LAK": -0.058}, {"member": "Te", "note": "Another site or form lies close, and the other methods might prefer it.", "HSE06": -0.163, "r²SCAN": -0.093, "TASK": -0.152, "LAK": -0.174}, {"member": "Tl", "note": "In HSE06, r²SCAN, TASK and LAK it has a moment. In HSE06, r²SCAN, TASK and LAK its carriers are neither clearly free nor clearly bound. In HSE06, r²SCAN, TASK and LAK a band edge isn't well defined."}, {"member": "Pb", "HSE06": 0.015, "r²SCAN": 0.025, "TASK": 0.028, "LAK": -0.011}, {"member": "Bi", "HSE06": -0.011, "r²SCAN": 0.034, "TASK": 0.008, "LAK": -0.016}], "agreement": {"margin": 0.01, "all methods": {"on_each_member's_sign": {"agree": 10, "disagree": 2, "too_close_to_tell": 3}, "on_each_pair's_order": {"agree": 79, "disagree": 8, "too_close_to_tell": 18}}, "HSE06 against LAK": {"on_each_member's_sign": {"agree": 13, "disagree": 1, "too_close_to_tell": 1}, "on_each_pair's_order": {"agree": 82, "disagree": 3, "too_close_to_tell": 20}, "mean_difference": 0.0054, "mean_absolute_difference_as_percent_of_the_mean_size": 30.1, "mean_absolute_difference_in_changes_between_members_as_percent_of_their_mean_size": 28.1}, "r²SCAN against LAK": {"on_each_member's_sign": {"agree": 10, "disagree": 2, "too_close_to_tell": 3}, "on_each_pair's_order": {"agree": 79, "disagree": 4, "too_close_to_tell": 22}, "mean_difference": 0.0319, "mean_absolute_difference_as_percent_of_the_mean_size": 51.7, "mean_absolute_difference_in_changes_between_members_as_percent_of_their_mean_size": 27.7}, "TASK against LAK": {"on_each_member's_sign": {"agree": 11, "disagree": 1, "too_close_to_tell": 3}, "on_each_pair's_order": {"agree": 88, "disagree": 1, "too_close_to_tell": 16}, "mean_difference": 0.0167, "mean_absolute_difference_as_percent_of_the_mean_size": 27.5, "mean_absolute_difference_in_changes_between_members_as_percent_of_their_mean_size": 14.1}}}, {"quantity": "the Fermi level's depth into the valence band, in eV", "methods_and_checks": ["Plane-wave PAW calculations in VASP 6.6.1 (our patched build) of ordered supercells with the undoped lattice, on r²SCAN's structures (with rVV10 in a layered host), with no spin–orbit coupling. Our own script unfolds their bands onto the host's. The rise of the absorption edge, or of the Fermi level over the valence edge, missed our check: for 10 donors in oxides and GaN, HSE06's was always above the measured one, by a median of 0.24 eV, or 82%, and the meta-GGAs' by 0.23 to 0.29 eV. It had the right order in 39 of the 41 pairs of one lab's samples that differ by over 0.05 eV. Between two shapes of cell, for 120 donors and acceptors in r²SCAN, the dopant's effect on the Fermi level differed by a median of 0.006 eV (2% of its depth), and for one in ten by over 0.04 eV (9%). Its effect on the mass differed by under 4% of the mass for nine in ten."], "members": [{"member": "Be", "note": "It lowers its site's symmetry to the point group 3m. Another site or form lies close, and the other methods might prefer it. In HSE06, r²SCAN, TASK and LAK it has a moment. In HSE06, r²SCAN and TASK its carriers are neither clearly free nor clearly bound. In HSE06, r²SCAN and TASK a band edge isn't well defined.", "LAK": 0.08}, {"member": "B", "HSE06": 0.172, "r²SCAN": 0.158, "TASK": 0.165, "LAK": 0.161}, {"member": "Al", "HSE06": 0.149, "r²SCAN": 0.138, "TASK": 0.144, "LAK": 0.14}, {"member": "Ga", "HSE06": 0.146, "r²SCAN": 0.136, "TASK": 0.142, "LAK": 0.136}], "agreement": {"margin": 0.03, "all methods": {"on_each_member's_sign": {"agree": 3, "disagree": 0}, "on_each_pair's_order": {"agree": 0, "disagree": 0, "too_close_to_tell": 3}}, "HSE06 against LAK": {"on_each_member's_sign": {"agree": 3, "disagree": 0}, "on_each_pair's_order": {"agree": 0, "disagree": 0, "too_close_to_tell": 3}, "mean_difference": 0.01, "mean_absolute_difference_as_percent_of_the_mean_size": 6.9, "mean_absolute_difference_in_changes_between_members_as_percent_of_their_mean_size": null}, "r²SCAN against LAK": {"on_each_member's_sign": {"agree": 3, "disagree": 0}, "on_each_pair's_order": {"agree": 0, "disagree": 0, "too_close_to_tell": 3}, "mean_difference": -0.00167, "mean_absolute_difference_as_percent_of_the_mean_size": 1.1, "mean_absolute_difference_in_changes_between_members_as_percent_of_their_mean_size": null}, "TASK against LAK": {"on_each_member's_sign": {"agree": 3, "disagree": 0}, "on_each_pair's_order": {"agree": 0, "disagree": 0, "too_close_to_tell": 3}, "mean_difference": 0.00467, "mean_absolute_difference_as_percent_of_the_mean_size": 3.2, "mean_absolute_difference_in_changes_between_members_as_percent_of_their_mean_size": null}}}, {"quantity": "the holes' optical mass, in free electron masses", "methods_and_checks": ["Plane-wave PAW calculations in VASP 6.6.1 (our patched build) of ordered supercells with the undoped lattice, on r²SCAN's structures (with rVV10 in a layered host), with no spin–orbit coupling. Our own script unfolds their bands onto the host's. The masses missed our check against measured plasma energies: for 10 pairs of host and dopant, HSE06's median error was 32%, and the meta-GGAs' 19 to 34%. In HSE06, Mo in In₂O₃ got no mass, and counts as a miss. P in Ge was within 1%, Sn in In₂O₃ about 10% too light, C in GaAs 45% too heavy, and Nb in SrTiO₃ 65% too light. Two labs' masses for Al in ZnO themselves differ by a factor of 1.8. Between two shapes of cell, for 120 donors and acceptors in r²SCAN, the dopant's effect on the Fermi level differed by a median of 0.006 eV (2% of its depth), and for one in ten by over 0.04 eV (9%). Its effect on the mass differed by under 4% of the mass for nine in ten."], "members": [{"member": "Be", "note": "It lowers its site's symmetry to the point group 3m. Another site or form lies close, and the other methods might prefer it. In HSE06, r²SCAN, TASK and LAK it has a moment. In HSE06, r²SCAN and TASK its carriers are neither clearly free nor clearly bound. In HSE06, r²SCAN and TASK a band edge isn't well defined.", "LAK": 0.738}, {"member": "B", "HSE06": 0.67, "r²SCAN": 0.703, "TASK": 0.667, "LAK": 0.703}, {"member": "Al", "HSE06": 0.705, "r²SCAN": 0.743, "TASK": 0.706, "LAK": 0.745}, {"member": "Ga", "HSE06": 0.699, "r²SCAN": 0.735, "TASK": 0.698, "LAK": 0.74}], "agreement": {"margin": 0.06, "all methods": {"on_each_member's_sign": {"agree": 3, "disagree": 0}, "on_each_pair's_order": {"agree": 0, "disagree": 0, "too_close_to_tell": 3}}, "HSE06 against LAK": {"on_each_member's_sign": {"agree": 3, "disagree": 0}, "on_each_pair's_order": {"agree": 0, "disagree": 0, "too_close_to_tell": 3}, "mean_difference": -0.038, "mean_absolute_difference_as_percent_of_the_mean_size": 5.2, "mean_absolute_difference_in_changes_between_members_as_percent_of_their_mean_size": null}, "r²SCAN against LAK": {"on_each_member's_sign": {"agree": 3, "disagree": 0}, "on_each_pair's_order": {"agree": 0, "disagree": 0, "too_close_to_tell": 3}, "mean_difference": -0.00233, "mean_absolute_difference_as_percent_of_the_mean_size": 0.3, "mean_absolute_difference_in_changes_between_members_as_percent_of_their_mean_size": null}, "TASK against LAK": {"on_each_member's_sign": {"agree": 3, "disagree": 0}, "on_each_pair's_order": {"agree": 0, "disagree": 0, "too_close_to_tell": 3}, "mean_difference": -0.039, "mean_absolute_difference_as_percent_of_the_mean_size": 5.3, "mean_absolute_difference_in_changes_between_members_as_percent_of_their_mean_size": null}}}, {"quantity": "the holes' optical mass over that of the undoped host's rigid bands with as many, less one, in %", "methods_and_checks": ["Plane-wave PAW calculations in VASP 6.6.1 (our patched build) of ordered supercells with the undoped lattice, on r²SCAN's structures (with rVV10 in a layered host), with no spin–orbit coupling. Our own script unfolds their bands onto the host's. Between two shapes of cell, for 120 donors and acceptors in r²SCAN, the dopant's effect on the Fermi level differed by a median of 0.006 eV (2% of its depth), and for one in ten by over 0.04 eV (9%). Its effect on the mass differed by under 4% of the mass for nine in ten."], "members": [{"member": "Be", "note": "It lowers its site's symmetry to the point group 3m. Another site or form lies close, and the other methods might prefer it. In HSE06, r²SCAN, TASK and LAK it has a moment. In HSE06, r²SCAN and TASK its carriers are neither clearly free nor clearly bound. In HSE06, r²SCAN and TASK a band edge isn't well defined.", "LAK": 5.0}, {"member": "B", "HSE06": -1.0, "r²SCAN": 0.0, "TASK": 0.0, "LAK": 0.0}, {"member": "Al", "HSE06": 4.0, "r²SCAN": 6.0, "TASK": 6.0, "LAK": 6.0}, {"member": "Ga", "HSE06": 3.0, "r²SCAN": 5.0, "TASK": 4.0, "LAK": 5.0}], "agreement": {"margin": 8.0, "all methods": {"on_each_member's_sign": {"agree": 0, "disagree": 0, "too_close_to_tell": 3}, "on_each_pair's_order": {"agree": 0, "disagree": 0, "too_close_to_tell": 3}}, "HSE06 against LAK": {"on_each_member's_sign": {"agree": 0, "disagree": 0, "too_close_to_tell": 3}, "on_each_pair's_order": {"agree": 0, "disagree": 0, "too_close_to_tell": 3}, "mean_difference": -1.67, "mean_absolute_difference_as_percent_of_the_mean_size": null, "mean_absolute_difference_in_changes_between_members_as_percent_of_their_mean_size": null}, "r²SCAN against LAK": {"on_each_member's_sign": {"agree": 0, "disagree": 0, "too_close_to_tell": 3}, "on_each_pair's_order": {"agree": 0, "disagree": 0, "too_close_to_tell": 3}, "mean_difference": 0.0, "mean_absolute_difference_as_percent_of_the_mean_size": null, "mean_absolute_difference_in_changes_between_members_as_percent_of_their_mean_size": null}, "TASK against LAK": {"on_each_member's_sign": {"agree": 0, "disagree": 0, "too_close_to_tell": 3}, "on_each_pair's_order": {"agree": 0, "disagree": 0, "too_close_to_tell": 3}, "mean_difference": -0.333, "mean_absolute_difference_as_percent_of_the_mean_size": null, "mean_absolute_difference_in_changes_between_members_as_percent_of_their_mean_size": null}}}, {"quantity": "the lattice's mean linear strain over the dopants' density, in Å³", "methods_and_checks": ["r²SCAN in VASP 6.6.1 (our patched build): the stress of an ordered supercell, relaxed at the undoped lattice, over the host's stiffness. Against measured lattices, for 17 dopants in Si, Ge, diamond, GaAs, GaSb and two oxides, the median error in the strain over the dopants' density was 0.25 Å³, or 9%, with every sign right, which passed our check. In those oxides, Nb's in SrTiO₃ was 1% too large, and Sn's in In₂O₃ 37% too small. It has no layered host."], "members": [{"member": "Be", "note": "It lowers its site's symmetry to the point group 3m. Another site or form lies close, and the other methods might prefer it. In HSE06, r²SCAN, TASK and LAK it has a moment. In HSE06, r²SCAN and TASK its carriers are neither clearly free nor clearly bound. In HSE06, r²SCAN and TASK a band edge isn't well defined.", "r²SCAN": -0.11}, {"member": "B", "r²SCAN": -2.08}, {"member": "N", "note": "It lowers its site's symmetry to the point group 3m. In HSE06, r²SCAN, TASK and LAK it has a moment. In HSE06, r²SCAN, TASK and LAK a band edge isn't well defined.", "r²SCAN": -1.77}, {"member": "O", "note": "It lowers its site's symmetry to the point group mm2. In HSE06, r²SCAN, TASK and LAK it has a moment. In HSE06, r²SCAN, TASK and LAK other states lie between the host's edges, so the cell's own gap is narrower.", "r²SCAN": 0.46}, {"member": "Mg", "note": "In HSE06, r²SCAN, TASK and LAK it has a moment. In r²SCAN, TASK and LAK its carriers are neither clearly free nor clearly bound. In HSE06, r²SCAN, TASK and LAK a band edge isn't well defined.", "r²SCAN": 2.43}, {"member": "Al", "r²SCAN": 1.17}, {"member": "P", "r²SCAN": -0.91}, {"member": "S", "note": "It lowers its site's symmetry to the point group 3m. In HSE06, r²SCAN, TASK and LAK a band edge isn't well defined.", "r²SCAN": 0.62}, {"member": "Ti", "r²SCAN": 1.82}, {"member": "V", "note": "It lowers its site's symmetry to the point group -42m. Another site or form lies close, and the other methods might prefer it. In HSE06, r²SCAN, TASK and LAK it has a moment. In HSE06, r²SCAN, TASK and LAK other states lie between the host's edges, so the cell's own gap is narrower.", "r²SCAN": 1.3}, {"member": "Mn", "note": "In HSE06, r²SCAN, TASK and LAK it has a moment. In HSE06, r²SCAN, TASK and LAK a band edge isn't well defined.", "r²SCAN": 0.92}, {"member": "Zn", "note": "In HSE06, r²SCAN, TASK and LAK it has a moment. In HSE06, r²SCAN, TASK and LAK its carriers are neither clearly free nor clearly bound. In HSE06, r²SCAN, TASK and LAK a band edge isn't well defined.", "r²SCAN": 1.55}, {"member": "Ga", "r²SCAN": 1.42}, {"member": "Ge", "r²SCAN": 1.02}, {"member": "As", "r²SCAN": 0.65}, {"member": "Se", "note": "Another site or form lies close, and the other methods might prefer it. In HSE06, r²SCAN, TASK and LAK its effect on the Fermi level is uncertain. In HSE06, r²SCAN, TASK and LAK it mixes so much with the band that its mass is rough.", "r²SCAN": 1.03}, {"member": "Cd", "note": "In HSE06, r²SCAN, TASK and LAK it has a moment. In HSE06, r²SCAN, TASK and LAK a band edge isn't well defined.", "r²SCAN": 3.43}, {"member": "In", "note": "In HSE06, r²SCAN, TASK and LAK it has a moment. In HSE06, r²SCAN, TASK and LAK its carriers are neither clearly free nor clearly bound. In HSE06, r²SCAN, TASK and LAK a band edge isn't well defined.", "r²SCAN": 3.49}, {"member": "Sn", "r²SCAN": 3.29}, {"member": "Sb", "r²SCAN": 2.94}, {"member": "Te", "note": "Another site or form lies close, and the other methods might prefer it.", "r²SCAN": 2.76}, {"member": "Tl", "note": "In HSE06, r²SCAN, TASK and LAK it has a moment. In HSE06, r²SCAN, TASK and LAK its carriers are neither clearly free nor clearly bound. In HSE06, r²SCAN, TASK and LAK a band edge isn't well defined.", "r²SCAN": 4.07}, {"member": "Pb", "r²SCAN": 4.21}, {"member": "Bi", "r²SCAN": 4.12}]}, {"quantity": "the scattering potential for holes, in eV Å³", "methods_and_checks": ["Plane-wave PAW calculations in VASP 6.6.1 (our patched build) of ordered supercells with the undoped lattice, on r²SCAN's structures (with rVV10 in a layered host), with no spin–orbit coupling. Our own script unfolds their bands onto the host's. The array folds host states near the valence edge onto each other, and the dopant's self-consistent potential mixes them. The scattering potential is the root-mean-square matrix element between those that first become nearly level, about 0.16 eV from the edge and 0.72 Å⁻¹ apart, times the cell's volume. Where a second band is nearly level at the same wavevector, the mean includes the element with it too, which may be zero by symmetry. In the Born approximation the rate of scattering between them goes as its square. It isn't a mobility, and says nothing of scattering between other states. It's left out where the dopant mixes them strongly with further levels. It hasn't been checked against measurements."], "members": [{"member": "B", "HSE06": 25.0, "r²SCAN": 24.0, "TASK": 25.0, "LAK": 25.0}, {"member": "Al", "HSE06": 33.0, "r²SCAN": 30.0, "TASK": 30.0, "LAK": 31.0}, {"member": "Ga", "HSE06": 46.0, "r²SCAN": 42.0, "TASK": 43.0, "LAK": 45.0}], "agreement": {"margin": 10.0, "all methods": {"on_each_member's_sign": {"agree": 3, "disagree": 0}, "on_each_pair's_order": {"agree": 2, "disagree": 0, "too_close_to_tell": 1}}, "r²SCAN against HSE06": {"on_each_member's_sign": {"agree": 3, "disagree": 0}, "on_each_pair's_order": {"agree": 2, "disagree": 0, "too_close_to_tell": 1}, "mean_difference": -2.67, "mean_absolute_difference_as_percent_of_the_mean_size": 7.7, "mean_absolute_difference_in_changes_between_members_as_percent_of_their_mean_size": 14.3}, "TASK against HSE06": {"on_each_member's_sign": {"agree": 3, "disagree": 0}, "on_each_pair's_order": {"agree": 2, "disagree": 0, "too_close_to_tell": 1}, "mean_difference": -2.0, "mean_absolute_difference_as_percent_of_the_mean_size": 5.8, "mean_absolute_difference_in_changes_between_members_as_percent_of_their_mean_size": 14.3}, "LAK against HSE06": {"on_each_member's_sign": {"agree": 3, "disagree": 0}, "on_each_pair's_order": {"agree": 2, "disagree": 0, "too_close_to_tell": 1}, "mean_difference": -1.0, "mean_absolute_difference_as_percent_of_the_mean_size": 2.9, "mean_absolute_difference_in_changes_between_members_as_percent_of_their_mean_size": 9.5}}}, {"quantity": "the scattering potential for electrons, in eV Å³", "methods_and_checks": ["Plane-wave PAW calculations in VASP 6.6.1 (our patched build) of ordered supercells with the undoped lattice, on r²SCAN's structures (with rVV10 in a layered host), with no spin–orbit coupling. Our own script unfolds their bands onto the host's. The array folds host states near the conduction edge onto each other, and the dopant's self-consistent potential mixes them. The scattering potential is the root-mean-square matrix element between those that first become nearly level, about 0.00 eV from the edge and 1.44 Å⁻¹ apart, times the cell's volume. Where a second band is nearly level at the same wavevector, the mean includes the element with it too, which may be zero by symmetry. In the Born approximation the rate of scattering between them goes as its square. It isn't a mobility, and says nothing of scattering between other states. It's left out where the dopant mixes them strongly with further levels. It hasn't been checked against measurements."], "members": [{"member": "N", "note": "It lowers its site's symmetry to the point group 3m. In HSE06, r²SCAN, TASK and LAK it has a moment. In HSE06, r²SCAN, TASK and LAK a band edge isn't well defined.", "HSE06": 23.0, "r²SCAN": 24.0}, {"member": "O", "note": "It lowers its site's symmetry to the point group mm2. In HSE06, r²SCAN, TASK and LAK it has a moment. In HSE06, r²SCAN, TASK and LAK other states lie between the host's edges, so the cell's own gap is narrower.", "HSE06": 18.0, "r²SCAN": 19.0, "TASK": 21.0, "LAK": 17.0}], "agreement": {"margin": 10.0, "all methods": {"on_each_member's_sign": {"agree": 2, "disagree": 0}, "on_each_pair's_order": {"agree": 0, "disagree": 0, "too_close_to_tell": 1}}, "r²SCAN against HSE06": {"on_each_member's_sign": {"agree": 2, "disagree": 0}, "on_each_pair's_order": {"agree": 0, "disagree": 0, "too_close_to_tell": 1}, "mean_difference": 1.0, "mean_absolute_difference_as_percent_of_the_mean_size": 4.9, "mean_absolute_difference_in_changes_between_members_as_percent_of_their_mean_size": null}}}, {"quantity": "the Fermi level's depth into the conduction band, in eV", "methods_and_checks": ["Plane-wave PAW calculations in VASP 6.6.1 (our patched build) of ordered supercells with the undoped lattice, on r²SCAN's structures (with rVV10 in a layered host), with no spin–orbit coupling. Our own script unfolds their bands onto the host's. The rise of the absorption edge, or of the Fermi level over the valence edge, missed our check: for 10 donors in oxides and GaN, HSE06's was always above the measured one, by a median of 0.24 eV, or 82%, and the meta-GGAs' by 0.23 to 0.29 eV. It had the right order in 39 of the 41 pairs of one lab's samples that differ by over 0.05 eV. Between two shapes of cell, for 120 donors and acceptors in r²SCAN, the dopant's effect on the Fermi level differed by a median of 0.006 eV (2% of its depth), and for one in ten by over 0.04 eV (9%). Its effect on the mass differed by under 4% of the mass for nine in ten."], "members": [{"member": "P", "HSE06": 0.651, "r²SCAN": 0.626, "TASK": 0.672, "LAK": 0.611}, {"member": "As", "HSE06": 0.656, "r²SCAN": 0.632, "TASK": 0.678, "LAK": 0.618}, {"member": "Se", "note": "Another site or form lies close, and the other methods might prefer it. In HSE06, r²SCAN, TASK and LAK its effect on the Fermi level is uncertain. In HSE06, r²SCAN, TASK and LAK it mixes so much with the band that its mass is rough.", "HSE06": 0.898, "r²SCAN": 0.827, "TASK": 0.892, "LAK": 0.811}, {"member": "Sb", "HSE06": 0.659, "r²SCAN": 0.635, "TASK": 0.681, "LAK": 0.623}, {"member": "Te", "note": "Another site or form lies close, and the other methods might prefer it.", "HSE06": 0.951, "r²SCAN": 0.902, "TASK": 0.974, "LAK": 0.883}, {"member": "Bi", "HSE06": 0.644, "r²SCAN": 0.619, "TASK": 0.664, "LAK": 0.608}], "agreement": {"margin": 0.03, "all methods": {"on_each_member's_sign": {"agree": 6, "disagree": 0}, "on_each_pair's_order": {"agree": 9, "disagree": 0, "too_close_to_tell": 6}}, "r²SCAN against HSE06": {"on_each_member's_sign": {"agree": 6, "disagree": 0}, "on_each_pair's_order": {"agree": 9, "disagree": 0, "too_close_to_tell": 6}, "mean_difference": -0.0363, "mean_absolute_difference_as_percent_of_the_mean_size": 4.9, "mean_absolute_difference_in_changes_between_members_as_percent_of_their_mean_size": 13.6}, "TASK against HSE06": {"on_each_member's_sign": {"agree": 6, "disagree": 0}, "on_each_pair's_order": {"agree": 9, "disagree": 0, "too_close_to_tell": 6}, "mean_difference": 0.017, "mean_absolute_difference_as_percent_of_the_mean_size": 2.6, "mean_absolute_difference_in_changes_between_members_as_percent_of_their_mean_size": 6.7}, "LAK against HSE06": {"on_each_member's_sign": {"agree": 6, "disagree": 0}, "on_each_pair's_order": {"agree": 9, "disagree": 0, "too_close_to_tell": 6}, "mean_difference": -0.0508, "mean_absolute_difference_as_percent_of_the_mean_size": 6.8, "mean_absolute_difference_in_changes_between_members_as_percent_of_their_mean_size": 15.5}}}, {"quantity": "the electrons' optical mass, in free electron masses", "methods_and_checks": ["Plane-wave PAW calculations in VASP 6.6.1 (our patched build) of ordered supercells with the undoped lattice, on r²SCAN's structures (with rVV10 in a layered host), with no spin–orbit coupling. Our own script unfolds their bands onto the host's. The masses missed our check against measured plasma energies: for 10 pairs of host and dopant, HSE06's median error was 32%, and the meta-GGAs' 19 to 34%. In HSE06, Mo in In₂O₃ got no mass, and counts as a miss. P in Ge was within 1%, Sn in In₂O₃ about 10% too light, C in GaAs 45% too heavy, and Nb in SrTiO₃ 65% too light. Two labs' masses for Al in ZnO themselves differ by a factor of 1.8. Between two shapes of cell, for 120 donors and acceptors in r²SCAN, the dopant's effect on the Fermi level differed by a median of 0.006 eV (2% of its depth), and for one in ten by over 0.04 eV (9%). Its effect on the mass differed by under 4% of the mass for nine in ten."], "members": [{"member": "P", "HSE06": 0.362, "r²SCAN": 0.376, "TASK": 0.351, "LAK": 0.383}, {"member": "As", "HSE06": 0.361, "r²SCAN": 0.375, "TASK": 0.35, "LAK": 0.381}, {"member": "Se", "note": "Another site or form lies close, and the other methods might prefer it. In HSE06, r²SCAN, TASK and LAK its effect on the Fermi level is uncertain. In HSE06, r²SCAN, TASK and LAK it mixes so much with the band that its mass is rough.", "HSE06": 0.476, "r²SCAN": 0.554, "TASK": 0.519, "LAK": 0.551}, {"member": "Sb", "HSE06": 0.36, "r²SCAN": 0.374, "TASK": 0.349, "LAK": 0.379}, {"member": "Te", "note": "Another site or form lies close, and the other methods might prefer it.", "HSE06": 0.407, "r²SCAN": 0.43, "TASK": 0.4, "LAK": 0.434}, {"member": "Bi", "HSE06": 0.364, "r²SCAN": 0.378, "TASK": 0.353, "LAK": 0.384}], "agreement": {"margin": 0.04, "all methods": {"on_each_member's_sign": {"agree": 6, "disagree": 0}, "on_each_pair's_order": {"agree": 9, "disagree": 0, "too_close_to_tell": 6}}, "r²SCAN against HSE06": {"on_each_member's_sign": {"agree": 6, "disagree": 0}, "on_each_pair's_order": {"agree": 9, "disagree": 0, "too_close_to_tell": 6}, "mean_difference": 0.0262, "mean_absolute_difference_as_percent_of_the_mean_size": 6.7, "mean_absolute_difference_in_changes_between_members_as_percent_of_their_mean_size": 48.2}, "TASK against HSE06": {"on_each_member's_sign": {"agree": 6, "disagree": 0}, "on_each_pair's_order": {"agree": 9, "disagree": 0, "too_close_to_tell": 6}, "mean_difference": -0.00133, "mean_absolute_difference_as_percent_of_the_mean_size": 4.0, "mean_absolute_difference_in_changes_between_members_as_percent_of_their_mean_size": 39.2}, "LAK against HSE06": {"on_each_member's_sign": {"agree": 6, "disagree": 0}, "on_each_pair's_order": {"agree": 9, "disagree": 0, "too_close_to_tell": 6}, "mean_difference": 0.0303, "mean_absolute_difference_as_percent_of_the_mean_size": 7.8, "mean_absolute_difference_in_changes_between_members_as_percent_of_their_mean_size": 41.9}}}, {"quantity": "the electrons' optical mass over that of the undoped host's rigid bands with as many, less one, in %", "methods_and_checks": ["Plane-wave PAW calculations in VASP 6.6.1 (our patched build) of ordered supercells with the undoped lattice, on r²SCAN's structures (with rVV10 in a layered host), with no spin–orbit coupling. Our own script unfolds their bands onto the host's. Between two shapes of cell, for 120 donors and acceptors in r²SCAN, the dopant's effect on the Fermi level differed by a median of 0.006 eV (2% of its depth), and for one in ten by over 0.04 eV (9%). Its effect on the mass differed by under 4% of the mass for nine in ten."], "members": [{"member": "P", "HSE06": 0.0, "r²SCAN": 1.0, "TASK": 1.0, "LAK": 1.0}, {"member": "As", "HSE06": 0.0, "r²SCAN": 1.0, "TASK": 1.0, "LAK": 1.0}, {"member": "Se", "note": "Another site or form lies close, and the other methods might prefer it. In HSE06, r²SCAN, TASK and LAK its effect on the Fermi level is uncertain. In HSE06, r²SCAN, TASK and LAK it mixes so much with the band that its mass is rough.", "HSE06": 18.0, "r²SCAN": 34.0, "TASK": 35.0, "LAK": 32.0}, {"member": "Sb", "HSE06": 0.0, "r²SCAN": 1.0, "TASK": 0.0, "LAK": 0.0}, {"member": "Te", "note": "Another site or form lies close, and the other methods might prefer it.", "HSE06": 1.0, "r²SCAN": 4.0, "TASK": 4.0, "LAK": 4.0}, {"member": "Bi", "HSE06": 1.0, "r²SCAN": 2.0, "TASK": 2.0, "LAK": 1.0}], "agreement": {"margin": 8.0, "all methods": {"on_each_member's_sign": {"agree": 1, "disagree": 0, "too_close_to_tell": 5}, "on_each_pair's_order": {"agree": 5, "disagree": 0, "too_close_to_tell": 10}}, "r²SCAN against HSE06": {"on_each_member's_sign": {"agree": 1, "disagree": 0, "too_close_to_tell": 5}, "on_each_pair's_order": {"agree": 5, "disagree": 0, "too_close_to_tell": 10}, "mean_difference": 3.83, "mean_absolute_difference_as_percent_of_the_mean_size": null, "mean_absolute_difference_in_changes_between_members_as_percent_of_their_mean_size": null}, "TASK against HSE06": {"on_each_member's_sign": {"agree": 1, "disagree": 0, "too_close_to_tell": 5}, "on_each_pair's_order": {"agree": 5, "disagree": 0, "too_close_to_tell": 10}, "mean_difference": 3.83, "mean_absolute_difference_as_percent_of_the_mean_size": null, "mean_absolute_difference_in_changes_between_members_as_percent_of_their_mean_size": null}, "LAK against HSE06": {"on_each_member's_sign": {"agree": 1, "disagree": 0, "too_close_to_tell": 5}, "on_each_pair's_order": {"agree": 5, "disagree": 0, "too_close_to_tell": 10}, "mean_difference": 3.17, "mean_absolute_difference_as_percent_of_the_mean_size": null, "mean_absolute_difference_in_changes_between_members_as_percent_of_their_mean_size": null}}}]}